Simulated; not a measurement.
{"formula": "Cu2ZrTe3", "space_group": "C2/m", "property": "point defect", "of": {"defect": "Nb on Zr's site"}, "method": {"name": "r²SCAN+rVV10 supercell at one k-point, searched from several starting structures in PBEsol, corrected for its size, and set against HSE06's band edges", "program": "VASP 6.6.1, with our DFT code for the band edges and the permittivity, and pydefect 0.10.1 for the correction", "known_error": "Twenty donors' levels were 0.15 eV from measured ones on average, but the seven deeper than 0.1 eV were 0.4 off and the worst 1.4; formation energies were 0.5 eV off for Schottky and Frenkel pairs, nearly all in halides, and a like calculation of neutral oxygen vacancies was 0.8 eV off; those tests had no host whose gap r²SCAN closes."}, "notes": ["Charges from +1 to −3 were calculated, in a supercell of 48 atoms whose images lie 10.9 Å apart. There, at one mean-value k-point, away from Γ, VASP relaxed 20 defect structures with PBEsol, and then, with r²SCAN+rVV10, the best at each charge that the defect held. A relaxation stops, often at its first step in the second functional, once it is predicted to gain under 4 meV more in the first or 8 meV in the second, and that gain is counted. One that runs out of steps may have up to 50 meV left. The size correction (after Kumagai and Oba) uses a static permittivity of 11 to 21 by axis, from our DFT code's perturbation theory with r²SCAN. That functional gives this crystal next to no gap, so the permittivity is a rough one, from a coarse k-mesh that avoids the points of high symmetry, and with the response to a field in HSE06.", "The remaining notes are on the crystal's structure and ground state.", "r²SCAN+rVV10 puts Cu's and Ag's filled d levels too high, so such a compound's gap is typically 0.6 to 1.1 eV too narrow, and can close."], "caution": "Some of these results are doubtful; see the notes after them.", "structure": {"cell": {"a": 20.375, "b": 4.062, "c": 7.289, "beta": 98.83}, "sites": [["Cu", "4i", 0.0487, 0, 0.1482], ["Cu", "4i", 0.2857, 0, 0.576], ["Zr", "4i", 0.3539, 0, 0.9493], ["Te", "4i", 0.079, 0, 0.8171], ["Te", "4i", 0.2499, 0, 0.2204], ["Te", "4i", 0.4154, 0, 0.6372]], "relaxed_in": "r²SCAN+rVV10", "starting_structure": "a calculated one from the Materials Project"}, "values": {"host_band_gap_eV": 0.3, "stable_charges": [1, 0], "transition_levels": [{"charges": "+1/0", "above_valence_band_eV": 0.11, "below_conduction_band_eV": 0.18}], "formation_energy_with_fermi_level_at_valence_band_top_eV": {"+1": 0.55, "0": 0.67, "-1": 1.27, "-2": 2.19}, "formation_energy_with_fermi_level_in_mid_gap_eV": 0.67, "growth_for_these_energies": {"favours_the_defect": "most", "chemical_potentials_from_elements_at_0_K_eV": {"Nb": -1.02, "Zr": -2.37}, "in_equilibrium_with": ["elemental Cu", "solid ZrTe₂ from the Materials Project", "solid Cu₃NbTe₄ from the Materials Project"]}, "unpaired_electrons": {"+1": 0, "0": 1}}, "ground_state": {"method": "r²SCAN+rVV10", "program": "our DFT code", "energy_above_hull_meV_per_atom": 0, "magnetic_order": "none"}, "notes_on_the_results": {"notes": ["Aligned by the mean electrostatic potential, HSE06's valence-band top lies 0.29 eV below r²SCAN+rVV10's, and its conduction-band bottom 0.02 eV above r²SCAN+rVV10's, whose bands overlap by 0.01 eV with the supercell's settings. Since its bands meet or nearly do, r²SCAN+rVV10's edges needn't be the same states as HSE06's, so whatever rests on them is rough. Spin–orbit coupling is left out, and may narrow that gap by up to a few tenths of an eV. Unless it is said below, a deep level stays put while those edges move, so its depth changes by that edge's shift.", "No negative state was found to be stable in the gap (though the crossing (0/−1) lies only 0.31 eV inside the conduction band).", "At a charge of +1, it has 6 Te at 2.66 to 3.09 Å and 3 Cu at 2.86 to 2.94 Å, where Zr had 6 Te at 2.76 to 3.11 Å and 3 Cu at 2.86 to 3.00 Å. At a charge of 0, with one unpaired electron and 83% of the atoms' spin on one Nb, it has 6 Te at 2.69 to 3.09 Å and 3 Cu at 2.84 to 3.02 Å, where Zr had 6 Te at 2.76 to 3.11 Å and 3 Cu at 2.86 to 3.00 Å.", "Where Nb has a partly filled d or f shell, its levels are less sure, since r²SCAN misplaces such a shell. At a charge of −1 the extra electrons spread widely from each of the search's usual starting structures that settled in PBEsol, whose conduction band lies too low. A DX centre isn't ruled out.", "With the Fermi level at the valence-band top, the formation energy is 3.48 eV at a charge of −3. By these runs that charge is never stable, and in a larger cell the defect may not keep it.", "At a charge of −1 and −2, where it isn't stable, the last carriers may be the band's own, which only so small a cell holds near the defect. The level (+1/0) lies inside r²SCAN's own valence band, and would leave the gap if it moved with that edge to HSE06's. The level (+1/0) lies so near the valence-band top that the charge +1 may not be stable. Only the nearest neighbours are listed, so longer bonds may be left out."]}, "run_times": {"this_property": ["Our DFT code, r²SCAN single point (12 atoms, 36 k-points): 10 s on 4 vCPUs (AMD EPYC).", "Our DFT code, r²SCAN single point (12 atoms, 360 k-points): 16 s on 16 vCPUs (AMD EPYC).", "Our DFT code, r²SCAN single point with band energies, 3 runs (12 atoms, 160 k-points): from 10 s (bands at 21 k-points) to 22 s (bands at 233 k-points) on 16 vCPUs (AMD EPYC), summing to 43 s.", "Our DFT code, r²SCAN single point with band energies (12 atoms, 80 k-points, bands at 4 k-points): 20 s on 4 vCPUs (AMD EPYC).", "Our DFT code, HSE06 single point with band energies, 4 runs (12 atoms, 64 k-points): from 6.2 min (bands at 3 k-points) to 8.2 min (bands at 11 k-points) on 16 vCPUs (AMD EPYC), summing to 30 min.", "Our DFT code, HSE06 single point (12 atoms, 64 k-points): 3.6 min on 16 vCPUs (AMD EPYC).", "Our DFT code, r²SCAN DFPT permittivity and Born charges with their ground state, stopped by an error (12 atoms, 36 k-points): 4.5 min on 16 vCPUs (AMD EPYC).", "Our DFT code, HSE06 DFPT permittivity and Born charges with their ground state (12 atoms, 36 k-points): 46 min on 32 vCPUs (AMD EPYC).", "Our DFT code, r²SCAN DFPT Γ-point phonons with their ground state (12 atoms, 36 k-points): 19 min on 16 vCPUs (AMD EPYC).", "pydefect, finite-size charge corrections, 23 runs: 2 to 3 s each on 4 vCPUs (AMD EPYC), summing to 57 s.", "Its runs, timed or not, include those on the perfect crystal, and any on an element, but not those behind its hull of competing phases."]}}